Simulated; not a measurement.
{"formula": "BaTe2", "space_group": "I4/mcm", "property": "point defect", "of": {"defect": "Sb on Te's site"}, "method": {"name": "r²SCAN+rVV10 supercell at one k-point, searched from several starting structures in PBEsol, corrected for its size, and set against HSE06's band edges", "program": "VASP 6.6.1, with our DFT code for the band edges and the permittivity, and pydefect 0.10.1 for the correction", "known_error": "Twenty-four acceptors' levels were 0.26 eV from measured ones on average, and mostly too deep; formation energies were 0.5 eV off for Schottky and Frenkel pairs, nearly all in halides, and a like calculation of neutral oxygen vacancies was 0.8 eV off."}, "notes": ["Charges from +1 to −1 were calculated, in a supercell of 48 atoms whose images lie 13.5 Å apart. There, at one mean-value k-point, away from Γ, VASP relaxed nine defect structures with PBEsol, and then, with r²SCAN+rVV10, the best at each charge that the defect held. A relaxation stops, often at its first step in the second functional, once it is predicted to gain under 4 meV more in the first or 8 meV in the second, and that gain is counted. One that runs out of steps may have up to 50 meV left. The size correction (after Kumagai and Oba) uses a static permittivity of 9.6 to 11.8 by axis.", "Only the nearest neighbours are listed, so longer bonds may be left out.", "The remaining notes are on the crystal's structure and ground state.", "Without spin–orbit coupling, a narrow gap in r²SCAN+rVV10 of a compound of Sb, Te, Hg or Tl can be too wide as well as too narrow."], "caution": "The crystal's structure or ground state is in some doubt; see the notes after the results.", "values": {"host_band_gap_eV": 1.12, "stable_charges": [0, -1], "transition_levels": [{"charges": "0/-1", "above_valence_band_eV": 0.21, "below_conduction_band_eV": 0.91}], "formation_energy_with_fermi_level_at_valence_band_top_eV": {"+1": 1.8, "0": 1.64, "-1": 1.85}, "formation_energy_with_fermi_level_in_mid_gap_eV": 1.29, "growth_for_these_energies": {"favours_the_defect": "most", "chemical_potentials_from_elements_at_0_K_eV": {"Sb": -0.31, "Te": -0.07}, "in_equilibrium_with": ["solid BaTe from the Materials Project", "solid BaSbTe₃ from the Materials Project"]}, "unpaired_electrons": {"0": 1, "-1": 0}, "capture_of_a_carrier": {"charge_before": 0, "captures": "electron", "zero_phonon_line_eV": 0.91, "relaxation_energy_eV": 0.29, "mean_phonon_energy_meV": 12, "huang_rhys_factor": 24.3, "classical_barrier_to_nonradiative_capture_eV": 0.32, "emission_peak_if_radiative_eV": 0.61, "emission_width_at_300_K_eV": 0.29}}, "structure": {"cell": {"a": 7.204, "c": 8.925}, "sites": [["Ba", "4a", 0, 0, 0.25], ["Te", "8h", 0.1368, 0.6368, 0]], "relaxed_in": "r²SCAN+rVV10", "starting_structure": "a calculated one from the Materials Project"}, "ground_state": {"method": "r²SCAN+rVV10", "program": "our DFT code", "energy_above_hull_meV_per_atom": 0, "magnetic_order": "none"}, "notes_on_the_results": {"notes": ["Aligned by the mean electrostatic potential, HSE06's valence-band top lies 0.22 eV below r²SCAN+rVV10's, and its conduction-band bottom 0.23 eV above r²SCAN+rVV10's, whose gap is 0.67 eV with the supercell's settings. These values leave out spin–orbit coupling, which narrows the ground state's gap by 0.05 eV. Unless it is said below, a deep level stays put while those edges move, so its depth changes by that edge's shift.", "No positive state was found to be stable in the gap (though the crossing (+1/0) lies only 0.16 eV inside the valence band).", "At a charge of −1, it has 2 Te at 2.82 to 3.09 Å, where Te had 1 Te at 2.79 Å, and lies 0.3 Å off the site. At a charge of 0, with one unpaired electron and 37% of the atoms' spin on one Sb, it has 1 Te at 2.80 Å, where Te had 1 Te at 2.79 Å.", "At a charge of 0 the defect can capture an electron from the conduction-band bottom, which frees 0.91 eV. The atoms then move, by 10.0 amu^½ Å in mass-weighted distance, and give 0.29 eV to phonons, so the emission peaks at 0.61 eV. Of that relaxation, 0.09 eV is the correction for the cell's size, mostly for the ions' polarisation beyond it. The motion and its forces are only those within the cell. By the forces that set off that motion, the phonons' mean energy is 12 meV, and so the Huang–Rhys factor is 24. That makes the band 0.14 eV wide at half its height in the cold, and 0.29 eV at 300 K. The two states' parabolas cross 0.32 eV up, which is the classical barrier to capture without light. Any error in HSE06's gap passes into these energies. Stiff modes rule the phonons' mean energy, so the Huang–Rhys factor is a lower bound. In our tests in GaN, this method's emission peaks were 0.15 to 0.9 eV too low.", "The remaining notes are on the crystal's structure and ground state.", "Learned potentials relaxed some other structures of this formula and put them higher, and DFT didn't calculate them, so one may still be lower."]}, "run_times": {"this_property": ["Our DFT code, r²SCAN single point, 2 runs (6 atoms): 7 s (75 k-points) and 7 s (192 k-points) on 4 vCPUs (AMD EPYC).", "Our DFT code, r²SCAN single point with band energies, 3 runs (6 atoms, 5×5×5 k-mesh): from 7 s (bands at 11 k-points) to 12 s (bands at 59 k-points) on 4 vCPUs (AMD EPYC), summing to 27 s.", "Our DFT code, HSE06 single point with band energies (6 atoms, 75 k-points, bands at 5 k-points): 80 s on 16 vCPUs (AMD EPYC).", "Our DFT code, r²SCAN DFPT Γ-point phonons, permittivity and Born charges with their ground state (6 atoms, 75 k-points, 7×7×7 k-mesh for the density and further k-points of its own for the field's response): 44 s on 16 vCPUs (AMD EPYC).", "pydefect, finite-size charge corrections, 10 runs: 2 to 3 s each on 4 vCPUs (AMD EPYC), summing to 21 s.", "Its runs, timed or not, include those on the perfect crystal, and any on an element, but not those behind its hull of competing phases."]}}